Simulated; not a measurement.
{"formula": "CsAl(SeO4)2", "space_group": "P-3", "property": "spin–orbit splittings at the band edges", "method": {"name": "r²SCAN with spin–orbit coupling", "program": "dft", "known_error": "In our tests on 11 semiconductors with no atom heavier than tellurium, r²SCAN's split-off energies were typically 5% under the measured ones (in Carrier and Wei, arXiv:cond-mat/0403409), while its gaps are usually too narrow, and its spin splittings have had only one test against measurement (Sakano et al., arXiv:1205.3005)."}, "notes": ["The bands, and so the gap, were made self-consistent with spin–orbit coupling, with no atom moved.", "The crystal has an inversion, which with time reversal keeps every level twofold, so no band's spins are split.", "The remaining notes are on the crystal's structure and ground state.", "The gap in r²SCAN is typically 20 to 30% too narrow, by our tests."], "structure": {"cell": {"a": 4.942, "c": 9.059}, "sites": [["Cs", "1a", 0, 0, 0], ["Al", "1b", 0, 0, 0.5], ["Se", "2d", "1/3", "2/3", 0.3186], ["O", "2d", "1/3", "2/3", 0.14], ["O", "6g", 0.0435, 0.3285, 0.3763]], "relaxed_in": "r²SCAN", "starting_structure": "a calculated one, made by putting other elements into a structure from the Materials Project or the Crystallography Open Database and relaxing it with the learned potential PET-OMat"}, "values": {"r²SCAN_gap_without_the_coupling_eV": 4.57, "r²SCAN_gap_with_the_coupling_eV": 4.56, "valence_top_at": "A", "conduction_bottom_at": "Γ", "valence_spin_splitting_meV": 0, "valence_spin_splitting_coefficient_α_eV_Å": 0, "conduction_spin_splitting_meV": 0, "conduction_spin_splitting_coefficient_α_eV_Å": 0}, "ground_state": {"method": "r²SCAN", "program": "dft", "energy_above_hull_meV_per_atom": 0, "magnetic_order": "none"}, "notes_on_the_results": {"notes": ["Without the coupling, neither edge is a threefold level that lies clear of the other bands, so no split-off energy is given."]}, "run_times": {"this_property": ["r²SCAN+SOC single point with band energies (12 atoms, 75 k-points, with a search for the band edges over many further k-points): 5 s on 16 vCPUs (AMD EPYC)."]}}